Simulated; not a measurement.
{"material": "amorphous SnO₂", "defect": "Ta in place of Sn", "method": "These results are calculated by density functional theory, in the hybrid HSE06 unless a key names another functional. The film is modelled by 6 periodic cells, with no surface, which were chosen from 8 for a low energy and a wide gap. First the learned potential PET-MAD-S 1.6 quenched them from the melt at about 60 K/ps, with springs to keep hot anions from pairing. r²SCAN then aged each by keeping whichever of over 100 local disturbances lowered it, and r²SCAN+rVV10 relaxed it to zero stress. Plain r²SCAN then relaxed its atoms once more. Each site is a random Sn atom of a cell. The film only relaxes about the defect, and isn't melted or annealed with it, so an impurity that was there during growth may be bonded otherwise. Our plane-wave PAW DFT code relaxed each charge at fixed volume and spin, first in r²SCAN (500 eV) from distorted starts and from the neighbouring charges' structures, and then in HSE06 (450 eV) from the best of those, at the k-point (¼, ¼, ¼), with Γ too for the band edges. Spin–orbit coupling and zero-point motion are left out. Charged cells have Kumagai and Oba's correction, and vertical levels that of Gake et al., both in our own code, with the film's dielectric constants from perturbation theory in r²SCAN, at Γ in one to three of its cells.", "known_error": "In our tests, mostly on vacancies, H and main-group guests in oxides and nitrides, a site's thermodynamic level in HSE06 moved by 0.05 eV in VASP at the same structures (root mean square), by 0.2 in a cell four times as large, and by 0.2 with 60% more starts, which moved a mean of six sites by 0.1. Most hardly moved, and a few by 1 eV or more. Those starts moved HSE06's vertical levels by 0.4 eV, and formation energies in both HSE06 and r²SCAN by 0.2, apart from two sites in Si₃N₄. Where we compared them, HSE06's gaps of such cells lay from about 1.5 eV under measured ones (SiO₂ and AlN) to about 1 over (Nb₂O₅), so whether a level near an edge is in a real film's gap isn't settled.", "check_against_measurements": "In HSE06, eleven vertical levels in amorphous oxides were 0.9 eV from measured absorption, photoemission and detrapping energies (root mean square), which misses our bar of 0.6, though an absorption also has the attraction that these leave out. The error in a change was 1.2 eV, against 2.1 for predicting none. HSE06's thermodynamic levels in two silicate glasses failed against redox potentials in melts: under 80% of pairs were in order, and changes were worse than predicting none. A melt compensates each charge and these cells don't, and the errors follow the defect's charge, by about 1 eV for each unit.", "definitions": "A level is the Fermi level at which two relaxed charges are equal in energy, whatever barrier lies between them. A vertical level keeps the atoms of its first charge, and has no attraction between electron and hole. Each method's edges are its own highest filled and lowest empty levels of the same cell with nothing added. They can be tail states, and they and the film's own traps can lie on the miscoordinated atoms that a fast quench leaves. U is the level at which a charge gains an electron less that at which it loses one. It is given only at sites where every carrier is on or beside the defect, and the spin on the Ta changes in both steps with no bond between anions made or broken, so its mean needn't be the difference of the mean levels. A carrier counts as spread if under about half of it lies in a sphere of 15 atoms' volume. So small a cell can't hold a shallow, hydrogen-like state. A state with no unpaired electron is spin-restricted. Each method has its own state of each charge, which is the lowest that it found, except that one with a spread carrier has to be 0.7 eV lower to count, and one with a carrier trapped elsewhere 0.5 eV. Charges that weren't tried can be lower, as the film itself can trap further carriers. A bond is any contact within 0.45 Å of the covalent radii's sum that no third atom bridges at over 80°. Formation energies have the Fermi level at the method's own valence edge, and exchange atoms with bcc Ta and grey Sn. They leave out what the glass itself gained, where undoing the defect shows a gain. If the Ta held all the change, its formal valence would be the charge plus 4. An atom's spin or share is that in its Voronoi cell.", "charges_tried": ["+1", "0", "−1"], "site": "1 of 6", "place_angstrom": [1.54, 1.96, 2.46], "bonds_of_the_Sn_that_was_there_in_r2scan": "O at 2.05, O at 2.06, O at 2.06, O at 2.07, O at 2.08, O at 2.11 Å", "the_host_cells_atoms_by_number_of_bonds_in_r2scan": {"O": {"2": 5, "3": 62, "4": 3}, "Sn": {"5": 4, "6": 29, "7": 2}}, "structure_before_relaxing_made_from_the_r2scan_host": {"lattice_angstrom": [[10.602, -0.053, 0.239], [-0.054, 11.12, -0.264], [0.242, -0.263, 10.924]], "positions_angstrom": {"O1": [1.65, 2.74, 5.68], "O2": [2.66, 5.49, 4.96], "O3": [7.41, 0.37, 5.89], "O4": [7.92, 1.94, 10.71], "O5": [7.89, 7.02, 9.37], "O6": [4.14, 10.23, 9.63], "O7": [2.91, 3.25, 3.35], "O8": [1.44, 6.96, 2.18], "O9": [3.65, 5.37, 1.95], "O10": [7.03, 9.07, 6.51], "O11": [3.47, 8.07, 3.47], "O12": [10.65, 2.33, 10.8], "O13": [3.92, 4.09, 7.29], "O14": [6.04, 5.16, 8.95], "O15": [4.78, 7.56, 8.81], "O16": [5.11, 10.48, 3.61], "O17": [9.92, 7.52, 5.98], "O18": [1.2, 3.6, 8.35], "O19": [5.1, 0.08, 7.73], "O20": [2.6, 2.43, 0.7], "O21": [1.76, 8.04, 5.67], "O22": [6.8, 9.24, 9.36], "O23": [4.66, 9.25, 1.39], "O24": [6.0, 4.23, 0.2], "O25": [6.29, 0.24, 0.86], "O26": [1.23, 9.69, 3.37], "O27": [10.28, 8.67, 0.26], "O28": [3.11, 0.75, 3.04], "O29": [4.24, 9.07, 6.22], "O30": [2.21, -0.26, 6.39], "O31": [0.73, 4.78, 10.64], "O32": [10.18, 0.69, 7.74], "O33": [8.98, 3.09, 8.54], "O34": [6.59, 1.6, 3.68], "O35": [6.72, 6.08, 1.84], "O36": [3.02, 1.63, 8.25], "O37": [5.17, 6.5, 6.67], "O38": [0.28, 1.32, 3.95], "O39": [4.67, 1.36, 5.63], "O40": [7.97, 6.03, 4.22], "O41": [9.54, 6.23, 1.57], "O42": [0.48, 0.4, 1.63], "O43": [7.64, 8.59, 0.93], "O44": [5.81, 3.66, 4.88], "O45": [5.17, 2.55, 1.91], "O46": [4.93, 7.05, 0.31], "O47": [6.6, 2.84, 7.31], "O48": [5.47, 1.95, 9.53], "O49": [8.61, 4.67, 10.46], "O50": [2.73, 6.84, 10.25], "O51": [7.82, 0.35, 8.64], "O52": [9.52, 8.58, 3.3], "O53": [3.47, 4.07, 9.98], "O54": [8.45, 3.22, 2.33], "O55": [2.49, 6.27, 7.48], "O56": [9.6, 10.63, 10.35], "O57": [7.67, 5.95, 6.82], "O58": [8.22, 11.07, 2.39], "O59": [10.66, 5.15, 7.08], "O60": [10.64, 6.65, 9.26], "O61": [1.75, 9.07, 8.59], "O62": [0.66, 3.79, 2.19], "O63": [6.53, 8.31, 3.24], "O64": [2.26, 9.52, 0.71], "O65": [1.62, 0.42, 9.66], "O66": [8.85, 3.56, 5.44], "O67": [9.93, 10.46, 5.32], "O68": [9.52, 8.97, 8.14], "O69": [0.2, 5.81, 4.02], "O70": [4.99, 6.31, 4.19], "Sn71": [1.95, 5.13, 3.09], "Sn72": [6.92, 5.88, 10.75], "Sn73": [9.34, 5.52, 5.63], "Sn74": [7.15, 1.9, 1.73], "Sn75": [8.64, 10.34, 6.86], "Sn76": [3.64, 7.3, 5.5], "Sn77": [6.51, 9.97, 2.09], "Sn78": [0.96, 10.14, 10.61], "Sn79": [3.13, 9.88, 2.65], "Sn80": [7.07, 3.28, 9.33], "Sn81": [10.19, 4.69, 9.04], "Sn82": [4.15, 3.81, 0.77], "Sn83": [4.93, 7.07, 2.36], "Sn84": [4.71, 2.22, 7.49], "Sn85": [6.59, 7.56, 7.84], "Sn86": [0.79, 0.98, 5.91], "Sn87": [2.92, 10.64, 7.94], "Sn88": [4.02, 8.39, 10.51], "Sn89": [3.98, 5.65, 8.75], "Sn90": [5.54, 10.44, 5.61], "Sn91": [6.33, 5.49, 5.34], "Sn92": [4.56, 2.13, 3.8], "Sn93": [0.55, 7.86, 4.03], "Sn94": [9.67, 4.19, 1.18], "Sn95": [8.71, 8.8, 10.06], "Sn96": [9.99, 10.62, 3.24], "Sn97": [6.08, -0.03, 9.67], "Sn98": [2.0, 2.49, 9.81], "Sn99": [9.46, 1.25, 9.55], "Sn100": [8.16, 7.27, 2.6], "Sn101": [7.34, 2.36, 5.42], "Sn102": [0.69, 6.99, 0.25], "Sn103": [2.0, 4.42, 6.6], "Sn104": [0.64, 7.77, 7.4], "Ta105": [1.54, 1.96, 2.46]}}, "gap_in_hse06_ev": 2.41, "gap_in_r2scan_ev": 1.31, "levels": [{"charges": "+1/0", "above_valence_edge_in_hse06_ev": null, "below_conduction_edge_in_hse06_ev": null, "notes_on_hse06": ["Here there is no value, as a carrier is spread over the cell at charge 0."]}, {"charges": "0/−1", "above_valence_edge_in_hse06_ev": null, "below_conduction_edge_in_hse06_ev": null, "notes_on_hse06": ["Here there is no value, as a carrier is spread over the cell at charge 0 and −1."]}], "states_in_hse06": [{"charge": "+1", "unpaired_electrons": 0, "lowest_of_the_charges_tried_at_fermi_levels": "throughout the gap", "formation_energy_in_r2scan_ev": -5.78, "correction_included_in_hse06_ev": 0.14, "bonds_of_the_added_Ta": "O at 1.97, O at 1.98, O at 1.99, O at 2.00, O at 2.00, O at 2.05 Å", "unpaired_electrons_tried_in_either_method": [0], "starts": {"HSE06": 1, "r²SCAN": 6}, "largest_force_ev_per_angstrom": 0.04}, {"charge": "0", "unpaired_electrons": 1, "carriers": "some spread over the cell", "bonds_of_the_added_Ta": "O at 1.97, O at 1.97, O at 1.98, O at 2.00, O at 2.00, O at 2.05 Å", "atoms_with_most_spin": [{"atom": "Sn85", "spin": 0.03, "from_the_added_atom_angstrom": 8.9, "bonds": "O at 2.05, O at 2.05, O at 2.08, O at 2.14, O at 2.18, O at 2.28 Å"}], "unpaired_electrons_tried_in_either_method": [1], "starts": {"HSE06": 2, "r²SCAN": 7}, "largest_force_ev_per_angstrom": 0.035}, {"charge": "−1", "unpaired_electrons": 0, "carriers": "some spread over the cell", "bonds_of_the_added_Ta": "O at 1.96, O at 1.97, O at 1.98, O at 1.99, O at 2.00, O at 2.05 Å", "other_minima": [{"uncorrected_energy_over_this_in_hse06_ev": 0.74, "unpaired_electrons": 2}, {"uncorrected_energy_over_this_in_hse06_ev": 0.85, "unpaired_electrons": 2}], "unpaired_electrons_tried_in_either_method": [0, 2], "starts": {"HSE06": 4, "r²SCAN": 10}, "largest_force_ev_per_angstrom": 0.022}]}